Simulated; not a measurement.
{"formula": "Lu2NiSn6", "space_group": "Cmmm", "property": "Bader charges", "method": {"name": "r²SCAN, with Bader's analysis of the density", "program": "our DFT code", "known_error": "In our tests on over 100 crystals, our DFT code's and VASP's mean charges of an element differed by 0.01 e in the median, and by about 0.3 e at most, in perchlorates, where our DFT code's match a calculation with all the electrons."}, "notes": ["Sites are numbered by element in the order of the structure's list, and are given only where an element's atoms differ by 0.05 e or more.", "A Bader charge is not an oxidation state: in a salt it's usually smaller, and in an alloy it also counts how the atoms share the space.", "Our own script averages the atoms' charges, and gives any maximum of the density on a bond between two like atoms of a non-metal or metalloid to those atoms.", "Electrons between the atoms, as in an electride, count as an atom's unless the density has a maximum there.", "The values leave out spin–orbit coupling.", "The remaining notes are on the crystal's structure and ground state.", "r²SCAN puts grey tin, the reference for Sn, about 0.1 eV per atom too far below white tin, the metal (against the real difference in Mehl et al., arXiv:2010.07168). So a metal's formation energy can be about 0.1 eV too high for each Sn atom, as our fit to measured intermetallics also finds, with a wide scatter. That changes its energy above the hull only where elemental Sn is a competing phase."], "structure": {"cell": {"a": 4.3, "b": 22.441, "c": 4.353}, "sites": [["Lu", "4i", 0, 0.1772, 0], ["Ni", "2c", 0.5, 0, 0.5], ["Sn", "4i", 0, 0.4303, 0], ["Sn", "4j", 0, 0.0705, 0.5], ["Sn", "4j", 0, 0.2947, 0.5]], "relaxed_in": "r²SCAN", "starting_structure": "a measured one from the Crystallography Open Database"}, "values": {"mean_charges_e": {"Lu": 1.49, "Ni": -0.53, "Sn": -0.41}, "charges_of_unlike_sites_e": {"Sn1": -0.14, "Sn2": -0.12, "Sn3": -0.97}, "mean_basin_volumes_Å3": {"Lu": 16.7, "Ni": 14.9, "Sn": 27.0}}, "ground_state": {"method": "r²SCAN", "program": "our DFT code", "energy_above_hull_meV_per_atom": 1, "magnetic_order": "none"}, "run_times": {"this_property": ["Our DFT code, r²SCAN single point with Bader charges (9 atoms, 480 k-points): 55 s on 4 vCPUs (AMD EPYC)."]}}